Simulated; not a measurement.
{"compound": "Cu(C13H15N2)2", "formula": "C26H30CuN4", "g_per_mol": 462.1, "ligands_with_charges_guessed_from_their_bond_lengths": {"C13H15N2": "C[N-]C(=CC1=NCCC1)c1ccccc1, bound by 2 N"}, "crystal": "The start is a measured structure (at 173 K, Park and Marshall, 2005, doi:10.1021/ja051158s; COD 4119101). As it's used here, it's in Iba2 and is made of molecules, with 2 C26H30CuN4 in a primitive cell.", "method": "Plane-wave PAW DFT in VASP 6.6.1, at 520 eV, without spin–orbit coupling. rev-vdW-DF2 relaxed the crystal, with its cell and in its starting symmetry unless a mode at Γ proved clearly unstable, and the free molecule. r²SCAN-D4, r²SCAN+rVV10 and, in all but the dearest crystals, PBE0-D4 are single points on those structures. The compound is taken to stay this crystal and to evaporate whole: melting, other crystal forms, the loss of a ligand and decomposition weren't calculated, so a value doesn't show that it can be sublimed. Each molecule is in a cube that keeps it over 9 Å from its images, with a dipole correction. The crystal's k-mesh is 2×2×2 for its energies, in a primitive cell of 9.3×11.5×13.1 Å, and repeats over at least 10.5 Å for its relaxation. PBE0's exact exchange is cut off at 7 Å in both phases. No larger or smaller molecule was tried in the vapour. Its vibrations weren't calculated, so it has no vapour pressure, and the crystal's stability is untested.", "known_errors": ["In a check against measurements, rev-vdW-DF2 met our marks for enthalpies and temperatures, but missed our mark for changes between like compounds. They're mostly halides, carbonyls, cyclopentadienyls and β-diketonates, with no amide or alkoxide. Some vibrations, single points and gases' shapes were redone after its first scores.", "On 69 measured crystals the enthalpy's mean error was 13% in rev-vdW-DF2, 13% in r²SCAN-D4, 19% in r²SCAN+rVV10 and 11% in PBE0-D4, with biases of +8%, +3%, +17% and +3%. Part of that is the measurements', as two of one compound differ by 13% on average, in the 39 that have several. In rev-vdW-DF2 the change between 92 like pairs was off by 14 kJ/mol (81% of its mean size), with the right sign in 40 of the 53 changes of 10 kJ/mol or more.", "On 29, the kelvins at which a measured pressure is reached were off by 8%, 12%, 8% and 12%, in that order of methods, and the pressures by a mean 1.0, 1.6, 1.0 and 1.7 powers of ten. For the 16 metal-organics, hypothetical packings included, log10 of the calculated pressure over the measured one averaged +1.2, +1.9, +0.1 and +2.4, and 9 M(acac)3's entropies of sublimation were 12 to 20% too high, which r²SCAN+rVV10's high enthalpies offset.", "Hypothetical packings were off by 24% in 25 enthalpies and 15% in 6 temperatures, in rev-vdW-DF2. The worst temperature, ZrBr4's, was off by -44%.", "A second DFT program, our DFT code, repeated 44 early crystals' static energies on the same structures. It differed by a mean 1.5% in r²SCAN+rVV10, but was always lower in rev-vdW-DF2: by 4 to 7% for compounds with carbon, and by up to 18% for halides.", "In small crystals, 680 eV (six tested) or finer grids (five) moved the static energies by 0.6% at most. Another 3 Å on the least vacuum and the mesh's least repeat (eleven) moved them by up to 0.3%, or 2% in SbI3. A larger cell for the vibrations moved six crystals' entropies by up to 1.6%, and their lowest optical modes by up to 7%, but in 39 whose first cell had forces of over 0.04 eV/Å it moved the entropy by up to 6%, and in 17 of those a low mode by 10 to 58%. ", "For a random 30 early molecules of over 35 atoms, a longer search of the gas's shapes, from another seed, gained at most 0.6 kJ/mol (0.3% of the static energy). "], "spin": {"net_unpaired_electrons": "1", "about": "The lowest that was found in r²SCAN, for the molecule in its starting shape. It's held in both phases, with the crystal's molecules parallel.", "others_in_kJ_per_mol_above_it": {"3": 237}}, "sublimation": [{"change": "Cu(C13H15N2)2, crystal → Cu(C13H15N2)2, gas", "static_energy_kJ_per_mol": {"rev-vdW-DF2": 166.0, "r²SCAN-D4": 160.1, "r²SCAN+rVV10": 175.8, "range": "15.7 kJ/mol, 9% of their mean size"}, "enthalpy_at_298_K_kJ_per_mol_guessed_as_2RT_less": {"rev-vdW-DF2": 161.1, "r²SCAN-D4": 155.2, "r²SCAN+rVV10": 170.9, "range": "15.7 kJ/mol, 10% of their mean size"}}], "parts_of_the_first_static_energy_kJ_per_mol": {"parting_the_rigid_molecules_in_rev-vdW-DF2": 176.4, "their_relaxing_in_the_gas_in_rev-vdW-DF2": -10.3, "the_D4_term_of_r²SCAN-D4": 110.9}, "in_rev-vdW-DF2": {"mean_bonds_Å": {"measured": {"Cu–N": 1.952}, "relaxed_crystal": {"Cu–N": 1.963}, "gas": {"Cu–N": 1.957}}, "crystal": {"density_g_per_cm3": 1.331, "short_contacts_between_molecules_Å": {"C···H": 2.42, "N···H": 2.51, "C···C": 3.39, "Cu···C": 4.05}, "space_group": "Iba2", "hall_symbol": "I 2 -2c", "cell_Å_and_degrees": [11.484, 21.651, 9.272, 90.0, 90.0, 90.0], "fractional_sites": "Cu 0.5000 0.5000 0.5569; N 0.5241 0.5862 0.4924; N 0.1604 0.9914 0.1218; C 0.6257 0.8132 0.4009; C 0.7035 0.7717 0.3376; C 0.5457 0.7922 0.5035; C 0.7008 0.7094 0.3762; C 0.5422 0.7298 0.5410; C 0.7192 0.5984 0.5861; C 0.6194 0.6877 0.4770; C 0.6176 0.6208 0.5192; C 0.7361 0.5374 0.6329; C 0.4330 0.6109 0.3981; C 0.8457 0.5171 0.7109; C 0.2090 0.9351 0.1878; C 0.3406 0.9466 0.1959; H 0.6283 0.8621 0.3710; H 0.7671 0.7877 0.2582; H 0.4855 0.8246 0.5553; H 0.7628 0.6772 0.3276; H 0.4798 0.7139 0.6222; H 0.7899 0.6311 0.6040; H 0.3917 0.6535 0.4387; H 0.3654 0.5755 0.3842; H 0.4688 0.6210 0.2900; H 0.8388 0.5308 0.8259; H 0.9247 0.5388 0.6670; H 0.1715 0.9298 0.2966; H 0.1860 0.8938 0.1250; H 0.3826 0.9321 0.0942; H 0.3825 0.9217 0.2855"}, "gas": {"Cu(C13H15N2)2": {"search": "The learned potential OrbMol-v2 relaxed 24 shaken starts, with any groups turned, and no other isomer tried. DFT relaxed the shape that it has in the crystal's start, and the potential's lowest. They ended within 0.3 kJ/mol.", "ligand_atoms_at_bonding_distance": "Cu has 4 N", "dipole_D_in_r²SCAN": 0.44, "structure_Å": "Cu 0.099 0.402 -0.419; N 1.229 0.609 1.196; N -1.306 -0.921 -0.870; N -0.964 1.978 -0.082; N 1.383 -0.281 -1.690; C 3.727 1.824 5.480; C -4.411 -4.591 -2.591; C 4.185 2.189 4.212; C 2.411 1.387 5.642; C -3.309 -5.020 -1.848; C -4.454 -3.281 -3.072; C 3.333 2.108 3.110; C 1.557 1.313 4.539; C -2.256 -4.141 -1.586; C -3.406 -2.401 -2.804; C 0.109 2.600 2.009; C 0.013 -2.108 -2.523; C 2.012 1.668 3.263; C -2.297 -2.823 -2.057; C 1.091 1.591 2.083; C -1.163 -1.883 -1.778; C -0.836 2.756 0.986; C 1.186 -1.343 -2.462; C 2.269 -0.397 1.411; C -2.570 -0.820 -0.140; C -1.844 3.894 0.963; C 2.403 -1.633 -3.324; C -2.046 2.471 -0.946; C 2.725 0.274 -1.921; C -2.887 3.385 -0.042; C 3.511 -0.861 -2.594; H 4.394 1.886 6.342; H -5.233 -5.279 -2.799; H 5.209 2.543 4.081; H 2.046 1.103 6.631; H -3.268 -6.044 -1.472; H -5.308 -2.943 -3.664; H 3.689 2.402 2.119; H 0.525 0.976 4.663; H -1.389 -4.474 -1.010; H -3.435 -1.378 -3.188; H 0.097 3.333 2.816; H -0.001 -2.945 -3.221; H 3.289 -0.009 1.226; H 2.095 -1.236 0.724; H 2.252 -0.781 2.445; H -2.891 -1.801 0.251; H -3.398 -0.434 -0.763; H -2.434 -0.135 0.707; H -1.346 4.811 0.597; H -2.248 4.116 1.961; H 2.232 -1.228 -4.339; H 2.596 -2.710 -3.430; H -1.606 3.035 -1.792; H -2.612 1.633 -1.378; H 2.642 1.157 -2.585; H 3.170 0.622 -0.977; H -3.652 2.787 0.482; H -3.398 4.188 -0.593; H 3.969 -1.503 -1.823; H 4.310 -0.501 -3.257"}}}, "doubts": ["Some of these results are doubtful; see the notes after them."], "notes_on_the_results": {"doubts": ["The crystal has no energy in PBE0-D4, whose run failed."]}, "run_times": ["r²SCAN single point on a molecule, to choose its spin, in VASP, 2 runs (61 atoms): 256 to 736 s each on 16 vCPUs (AMD EPYC).", "rev-vdW-DF2 relaxation of a crystal and its cell in VASP (122 atoms): 1,201 s on 16 vCPUs (AMD EPYC).", "single points on a crystal, up to r²SCAN+rVV10, in VASP (122 atoms): 5,322 s on 16 vCPUs (AMD EPYC).", "single points in VASP, with no result as it passed its time limit: 54,004 s on 32 vCPUs (AMD EPYC).", "single points in VASP, with no result as it passed its time limit: 54,004 s on 60 vCPUs (AMD EPYC).", "rev-vdW-DF2 single point on a molecule in its crystal's shape, in VASP (61 atoms): 678 s on 16 vCPUs (AMD EPYC).", "a search of a molecule's shapes, with the learned potential OrbMol-v2 (61 atoms): 151 s on 8 vCPUs (AMD EPYC).", "rev-vdW-DF2 relaxation of a molecule in VASP, 2 runs (61 atoms): 3,093 to 3,291 s each on 16 vCPUs (AMD EPYC).", "single points on a molecule, up to r²SCAN+rVV10, in VASP (61 atoms): 1,321 s on 16 vCPUs (Intel Xeon).", "single points on a molecule, up to PBE0, in VASP (61 atoms): 1,441 s on 16 vCPUs (Intel Xeon)."]}